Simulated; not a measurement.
{"formula": "Ba3WO6", "space_group": "P-1", "property": "electric field gradients and quadrupole couplings", "method": {"name": "r²SCAN", "program": "dft", "known_error": "In our tests on 74 crystals, 83 quadrupole couplings of various elements lay typically 10% from the measured ones, and within 25% four times in five, though small ones can be far off."}, "notes": ["The gradients are for atoms at rest. Vzz is the tensor's principal value of largest size. A coupling is the size of eQVzz/h, for the isotope's tabulated quadrupole moment Q (Stone, IAEA, INDC(NDS)-0833, 2021). A site's number counts its element's sites in the structure's order.", "Spin–orbit coupling is left out, which can move the gradients at and beside W. In our tests it moved some heavy elements' by next to nothing, and Bi's in Bi₂Se₃ by over half.", "We haven't compared a gradient at W with measurement, so the known error doesn't cover it.", "The remaining notes are on the crystal's structure and ground state.", "In a wide-gap oxide of Ti, V, Nb, Ta, Mo or W, the gap in r²SCAN is typically 0 to 15% below the measured edge of absorption, by our tests."], "values": {"sites": {"Ba1": {"Vzz_1e21_V_per_m2": -11.1, "asymmetry": 0.28, "isotope": "137Ba", "quadrupole_coupling_size_MHz": 63.3, "highest_NQR_line_MHz": 32.1}, "Ba2": {"Vzz_1e21_V_per_m2": -8.37, "asymmetry": 0.21, "isotope": "137Ba", "quadrupole_coupling_size_MHz": 47.7, "highest_NQR_line_MHz": 24.0}, "Ba3": {"Vzz_1e21_V_per_m2": 16.4, "asymmetry": 0.41, "isotope": "137Ba", "quadrupole_coupling_size_MHz": 93.4, "highest_NQR_line_MHz": 48.0}, "W": {"Vzz_1e21_V_per_m2": 4.91, "asymmetry": 0.33}, "O1": {"Vzz_1e21_V_per_m2": 0.98, "asymmetry": 0.31, "Vzz_axis": "at 32° to its shortest bond (to W)", "isotope": "17O", "quadrupole_coupling_size_MHz": 0.605, "highest_NQR_line_MHz": 0.178}, "O2": {"Vzz_1e21_V_per_m2": 1.19, "asymmetry": 0.78, "Vzz_axis": "at 74° to its shortest bond (to W)", "isotope": "17O", "quadrupole_coupling_size_MHz": 0.736, "highest_NQR_line_MHz": 0.202}, "O3": {"Vzz_1e21_V_per_m2": -0.54, "asymmetry": 0.32, "Vzz_axis": "at 62° to its shortest bond (to W)", "isotope": "17O", "quadrupole_coupling_size_MHz": 0.336, "highest_NQR_line_MHz": 0.099}, "O4": {"Vzz_1e21_V_per_m2": 0.93, "asymmetry": 0.76, "Vzz_axis": "at 40° to its shortest bond (to W)", "isotope": "17O", "quadrupole_coupling_size_MHz": 0.573, "highest_NQR_line_MHz": 0.158}, "O5": {"Vzz_1e21_V_per_m2": -1.31, "asymmetry": 0.46, "Vzz_axis": "at 89° to its shortest bond (to W)", "isotope": "17O", "quadrupole_coupling_size_MHz": 0.809, "highest_NQR_line_MHz": 0.233}, "O6": {"Vzz_1e21_V_per_m2": 0.63, "asymmetry": 0.37, "Vzz_axis": "at 75° to its shortest bond (to W)", "isotope": "17O", "quadrupole_coupling_size_MHz": 0.392, "highest_NQR_line_MHz": 0.114}}}, "structure": {"cell": {"a": 6.063, "b": 6.54, "c": 8.786, "alpha": 93.57, "beta": 90.07, "gamma": 90.28}, "sites": [["Ba", "2i", 0.2461, 0.2056, 0.2422], ["Ba", "2i", 0.2461, 0.7226, 0.4989], ["Ba", "2i", 0.2488, 0.6782, 0.0348], ["W", "2i", 0.2541, 0.2776, 0.7358], ["O", "2i", 0.0042, 0.4679, 0.7291], ["O", "2i", 0.069, 0.0519, 0.6858], ["O", "2i", 0.1975, 0.2668, 0.9531], ["O", "2i", 0.3074, 0.3223, 0.5255], ["O", "2i", 0.4427, 0.5228, 0.7912], ["O", "2i", 0.4832, 0.8803, 0.2571]], "relaxed_in": "r²SCAN", "starting_structure": "a calculated one from the Materials Project"}, "ground_state": {"method": "r²SCAN", "program": "dft", "energy_above_hull_meV_per_atom": 37, "magnetic_order": "none"}, "notes_on_the_results": {"notes": ["By Löwdin's projections, O1's p orbital along the axis of Vzz holds 1.63 electrons, and the two across it 1.67 each on average; O2's p orbital along the axis of Vzz holds 1.63 electrons, and the two across it 1.65 each on average; O5's p orbital along the axis of Vzz holds 1.67 electrons, and the two across it 1.65 each on average. These counts move charge from anions to cations, so they compare only between sites with like neighbours, and to about 0.03 electron. In our tests an imbalance of under 0.2 electron followed the gradient poorly.", "The remaining notes are on the crystal's structure and ground state.", "The crystal's relaxation began in space group P1 with 20 atoms in the primitive cell, and ended within 0.03 Å of the higher symmetry of space group P-1.", "The crystal lies 37 meV per atom above another structure of this formula, one built by analogy with a form of Sr₃WO₆, in space group P1."]}, "run_times": {"this_property": ["r²SCAN single point with electric field gradients (20 atoms, 108 k-points): 26 s on 16 vCPUs (AMD EPYC).", "r²SCAN single point (20 atoms, 108 k-points): 27 s on 16 vCPUs (AMD EPYC).", "Together these used 14 vCPU-minutes."]}}